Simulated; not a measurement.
{"fragment": "Al(CH3CH(CH2)CH3)3", "formula": "AlC12H27", "covered_by": "CO*, 12 in the cell, or 7.3 a nm²", "abbreviations": {"CH3CH(CH2)CH3": "isobutyl, C4H9"}, "face": "NiAl(110)", "about": "Part of a network of reactions for the thermal atomic layer deposition of NiAl on itself. The slab was cut from the crystal at rev-vdW-DF2's lattice (a = 2.881 Å), and is 6.2 Å thick, with its lowest 50% of atoms held and Al and Ni outermost. In rev-vdW-DF2 it had the lowest surface energy of 8 endings of 5 low-index faces that aren't polar, each in its smallest cell, at chemical potentials midway between those of the film's equilibria with its two neighbouring solids. In rev-vdW-DF2's tests of this slab with Cl, CO and an adatom, a finer k-mesh than the energies' moved an energy of adsorption by up to 0.02 eV (1.2%), a wider cell (where the site was the same) by 0.01 eV (1.1%), and more held layers by 0.04 eV (2.9%), where the percentages are of those energies' mean size.", "method": "Plane-wave PAW DFT in our DFT code. rev-vdW-DF2 made the structures and vibrations, from starts that learned potentials proposed, and r²SCAN+rVV10, optB88-vdW and RPBE are single points on those structures. optB88-vdW is close kin to rev-vdW-DF2, so their agreement shows little. RPBE has no dispersion, so it binds large fragments too weakly, to the slab and to each other. A star marks what is adsorbed. Energies are electronic, with no zero-point energy unless they say so. PET-MAD ran with D3 dispersion. The slab is Al56Ni56, with its lowest 56 atoms held, in a cell of 1.64 nm² by 27.5 Å, with a dipole correction. Its k-mesh is 2×2 shifted for structures and 3×3 for energies, which are extrapolated from a Gaussian smearing of 0.2 eV. Each energy had a search for lower electronic states. rev-vdW-DF2's also tested for a magnet, and the other methods have spin only where it found one. In a bond or a structure the slab's atoms are marked (s) and the layer's (l), and z is from the slab's highest atom under the layer alone. Atoms count as bonded within 1.22 times the sum of their covalent radii plus 0.1 Å, and hollows of different stacking aren't told apart. Wavenumbers are with the slab held still, so by the reduced mass the stretch of a bond to one of its atoms is too low, by up to about half where that atom is much the lighter. The layer is held still too, so the stretch of a heavy atom's bond to one of its light atoms can be several times too low. The layer's copies are spectators, and whatever the equation names is added to them. Every structure has that same count, which stay whole on the slab but are arranged anew, and its energy is taken against the layer alone, as its own search arranged it, which needn't be the lowest way. What is added can squeeze the spectators into the rest of a small cell, which can cost more than on a wide face at this coverage. Only a metal atom that is added, bare or in a complex, may bond to spectators, and not if one of its ligands is their like. Any other bond to one counts as another species, and so as another step. Whether such a layer would form, or last at a process's temperature, isn't tested here.", "the_layer_alone_in_rev-vdW-DF2": {"copies_by_their_bonds": {"C to 1 Ni": 12}}, "known_errors": ["Against 9 binding energies of H, O and small molecules on Ru, Rh and Ir, derived from measurements, the mean absolute error was 0.33 eV (29% of the mean size) in rev-vdW-DF2, 0.49 (43%) in r²SCAN+rVV10, 0.33 (29%) in optB88-vdW and 0.29 (25%) in RPBE. In rev-vdW-DF2, all of them were too strong. RPBE's error is mostly that of NH₃ and two alkanes, which it binds too weakly or not at all. In rev-vdW-DF2, 7 differences between them of over 0.2 eV (0.61 on average) were 25% off, and 100% had the right sign. So rev-vdW-DF2 missed our pass mark (0.2 eV and 25%, with differences under 50% off and 85% right in sign). Trends between faces are barely tested. No measured case had a halogen, a precursor or a large ligand, or was on Mo or a compound.", "In all 26 whole reactions that were checked against tabulated enthalpies (of metal halides, carbonyls and RuO₄), all four methods put the way from the gaseous precursor to the film too far uphill, by a mean 1.6 to 1.9 eV a molecule (47% to 57% of the mean size). Their spread doesn't show this error, and how it's shared among the steps is unknown.", "That check is of clean faces. Among spectators only two values were checked, water's binding among O on Ru and CO's barrier to burning among O on Rh (with 0.44 of a layer, against the measured 0.5), and the mean absolute error was 0.18 eV (20% of the mean size) in rev-vdW-DF2, 0.33 (37%) in r²SCAN+rVV10, 0.18 (21%) in optB88-vdW and 0.27 (30%) in RPBE. These are too few for a pass.", "A lower arrangement may exist. A fragment that is no step's reactant has seldom had such a start.", "Of 161 random states and tops on covered faces, a search twice as long from another seed found one lower by over 0.1 eV for 29 (18%), by 1.12 eV at most, and only a higher one for 25. It found one for 1 of the 2 that had none.", "In 14 random cases with no spin in the narrower cells, VASP's r²SCAN+rVV10 gave the saddles' heights over their two ends within 0.008 eV of this program's on average (1.0% of their mean size), and 0.04 eV at worst."], "search": "The learned potential PET-MAD relaxed 56 starts, and then 72 changes to the lowest. The starts brought the free molecule down onto the layer or into a hole in it, or took its poses from the clean face, so a lower form may lie behind a barrier. One more had DFT's state on the clean face, held while the spectators settled. Some were set aside, as it broke up (6 starts). Another learned potential relaxed the lowest again. DFT relaxed 5 of the proposed structures.", "reaction": "Al(CH3CH(CH2)CH3)3(g) → Al(CH3CH(CH2)CH3)3*", "its_energy_eV": {"covered": {"rev-vdW-DF2": -0.67, "r²SCAN+rVV10": -0.8, "optB88-vdW": -1.02, "RPBE": 1.07, "range": "2.09 eV, 235% of their mean size (0.35 eV without RPBE)", "signs": "differ, but only by RPBE's"}, "clean": {"rev-vdW-DF2": -1.25, "r²SCAN+rVV10": -1.38, "optB88-vdW": -1.36, "RPBE": 0.62}}, "rise_from_the_clean_face_eV": {"rev-vdW-DF2": 0.58, "r²SCAN+rVV10": 0.58, "optB88-vdW": 0.34, "RPBE": 0.45, "range": "0.24 eV, 49% of their mean size (0.24 eV without RPBE)", "signs": "agree"}, "in_rev-vdW-DF2": {"bonded": "it lies clear of the slab; Al to a spectator's O", "bonded_on_the_clean_face": "Al to 2 Al and 2 Ni; C to 1 Al", "bonds_to_the_slab_Å": "none, and the nearest contact is 2.91 Å", "own_bonds_Å": {"Al1–C2": 2.0, "C2–C5": 1.54, "C5–C7": 1.53, "C5–C11": 1.53, "Al1–C15": 1.98, "C15–C18": 1.54, "C18–C20": 1.53, "C18–C24": 1.53, "Al1–C28": 1.99, "C28–C31": 1.54, "C31–C33": 1.53, "C31–C37": 1.53}, "bader_charge_e": 0.11, "bader_charges_e": {"Al1": 2.27, "C2": -0.65, "C5": 0.08, "C7": 0.01, "C11": 0.01, "C15": -0.66, "C18": 0.09, "C20": 0.02, "C24": 0.03, "C28": -0.64, "C31": 0.09, "C33": 0.02, "C37": 0.03}, "work_function_eV": {"the_layer_alone": 5.47, "with_it": 5.49}, "wavenumbers_cm-1": "36 43 50 53 59 62 67 68 71 77 92 98 117 126 148 183 202 230 239 240 252 254 270 280 290 342 349 375 378 388 405 413 425 554 604 607 631 663 688 795 807 811 886 896 897 924 926 932 936 938 941 982 994 1001 1023 1047 1052 1127 1134 1141 1146 1152 1155 1186 1187 1190 1288 1298 1299 1302 1305 1306 1334 1346 1347 1351 1366 1367 1385 1391 1392 1423 1427 1431 1433 1438 1439 1439 1446 1450 1452 1453 1454 2774 2864 2877 2878 2883 2885 2885 2895 2917 2922 2923 2924 2928 2933 2946 2963 2966 2978 2988 2989 2993 2994 2998 3001 3007 3016 3020", "to_the_nearest_spectators_Å": ["Al1–O(l) 2.17", "H29–O(l) 2.58", "H19–O(l) 2.62"], "structure_Å": "Al1 0.00 0.00 4.93; C2 -0.95 -1.74 4.70; H3 -0.16 -2.52 4.62; H4 -1.46 -1.96 5.67; C5 -1.96 -1.96 3.57; H6 -1.46 -1.72 2.60; C7 -3.19 -1.05 3.67; H8 -3.73 -1.25 4.61; H9 -3.89 -1.25 2.84; H10 -2.92 0.01 3.66; C11 -2.40 -3.42 3.49; H12 -1.54 -4.10 3.44; H13 -2.99 -3.70 4.38; H14 -3.04 -3.60 2.60; C15 1.76 0.12 5.83; H16 2.09 1.16 5.65; H17 1.62 0.06 6.93; C18 2.90 -0.84 5.43; H19 2.92 -0.93 4.32; C20 4.27 -0.29 5.86; H21 5.09 -0.97 5.57; H22 4.30 -0.17 6.96; H23 4.47 0.69 5.41; C24 2.69 -2.24 6.01; H25 2.67 -2.20 7.11; H26 3.50 -2.93 5.71; H27 1.74 -2.68 5.68; C28 -0.89 1.78 4.81; H29 -1.72 1.79 4.08; H30 -0.13 2.49 4.42; C31 -1.41 2.29 6.17; H32 -0.57 2.27 6.89; C33 -2.52 1.38 6.72; H34 -2.17 0.34 6.86; H35 -2.88 1.74 7.69; H36 -3.37 1.36 6.02; C37 -1.91 3.74 6.09; H38 -2.23 4.10 7.07; H39 -1.12 4.41 5.71; H40 -2.77 3.81 5.40; O(l) 0.71 0.03 2.88; O(l) -3.91 2.43 2.87; O(l) 3.41 -3.06 2.87"}, "notes": ["Al(CH3CH(CH2)CH3)3* is bound differently on the clean face (Al to 2 Al and 2 Ni; C to 1 Al), so the two faces' values are of unlike states."], "doubts": ["Some of these results are doubtful; see the notes after them."], "notes_on_the_results": {"doubts": ["On PET-MAD 6 of 56 starts of Al(CH3CH(CH2)CH3)3* broke up, so it may split where it reaches the slab, as most of those starts put it in a ready hole in the layer. Its state is only the lowest that stayed whole.", "In rev-vdW-DF2 3 of 5 starts of Al(CH3CH(CH2)CH3)3* on the clean face didn't stay as they were. The lowest of those became Al(CH3CH(CH2)CH3)2* + CH3CH(CH2)CH3*, 0.05 eV below the given state, which may be short-lived."]}, "run_times": ["a search for a fragment's layers with the learned potential PET-MAD (168 atoms): 5,834 s on 16 vCPUs (AMD EPYC).", "anneals by molecular dynamics, and relaxations with a learned potential, and not DFT (136 atoms): 125 s on one shared H100.", "relaxations with a learned potential, and not DFT, 2 runs (136 to 176 atoms): 2 s each on one shared H100.", "rev-vdW-DF2 relaxation of a slab in our DFT code, 9 runs (136 to 176 atoms): 277 to 2,005 s each on 16 vCPUs (AMD EPYC, Intel Xeon).", "rev-vdW-DF2 single point on a slab in our DFT code, with a search for lower electronic states, 7 runs (136 to 176 atoms): 63 to 911 s each on 16 vCPUs (AMD EPYC, Intel Xeon).", "a search for a fragment's poses with the learned potential PET-MAD (152 atoms): 2,747 s on 16 vCPUs (AMD EPYC).", "a search for a fragment's poses among spectators with the learned potential PET-MAD (176 atoms): 2,763 s on 16 vCPUs (AMD EPYC).", "a search for spectators' places around a held fragment with the learned potential PET-MAD (176 atoms): 400 s on 16 vCPUs (Intel Xeon).", "r²SCAN+rVV10 single point on a slab in our DFT code, with a search for lower electronic states, 4 runs (136 to 176 atoms): 288 to 644 s each on 16 vCPUs (AMD EPYC, Intel Xeon).", "optB88-vdW single point on a slab in our DFT code, with a search for lower electronic states, 4 runs (136 to 176 atoms): 89 to 183 s each on 16 vCPUs (AMD EPYC, Intel Xeon).", "RPBE single point on a slab in our DFT code, with a search for lower electronic states, 4 runs (136 to 176 atoms): 63 to 164 s each on 16 vCPUs (AMD EPYC, Intel Xeon).", "rev-vdW-DF2 force constants of an adsorbate by finite differences in our DFT code, 7 runs (176 atoms): 871 to 2,660 s each on 16 vCPUs (AMD EPYC, Intel Xeon).", "rev-vdW-DF2 relaxation with a molecule's height held in our DFT code, with the learned potential PET-MAD choosing the steps (176 atoms): 281 s on 16 vCPUs (AMD EPYC)."]}